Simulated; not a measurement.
{"formula": "Sr2MgSbO6", "space_group": "R-3", "property": "magnetic moments under pressure", "method": {"name": "r²SCAN, from cells of slightly less and more volume with the shape and atoms relaxed, at 0 K", "program": "dft", "known_error": "In our tests of r²SCAN on three strongly magnetic metals, the net moment's fall with pressure was within 12% of the measured one in two of them, but three times too small in YFe₂, and in 29 crystals whose d ln m/d ln V was 1 or more, another meta-GGA found no magnetic order in half, and typically differed by a factor of two in the rest."}, "notes": ["The values leave out spin–orbit coupling.", "The remaining notes are on the crystal's structure and ground state.", "r²SCAN can give a metal moments that are too large, or that the real one lacks, and can choose the wrong order."], "caution": "Some of these results are doubtful; see the notes after them.", "structure": {"cell": {"a": 5.663, "c": 13.779}, "sites": [["Sr", "6c", 0, 0, 0.2499], ["Mg", "3a", 0, 0, 0], ["Sb", "3b", 0, 0, 0.5], ["O", "18f", 0.0071, 0.4711, 0.2485]], "relaxed_in": "r²SCAN", "starting_structure": "a calculated one from the Alexandria database"}, "values": {"log_moment_slope_with_log_volume": null, "hydrostatic_bulk_modulus_GPa": null}, "ground_state": {"method": "r²SCAN", "program": "dft", "energy_above_hull_meV_per_atom": 36, "magnetic_order": "ferromagnetic"}, "notes_on_the_results": {"notes": ["Under pressure the cell has a strain that costs next to nothing, so no slope is given.", "Its elastic constants didn't settle whether the structure is mechanically stable, and these results are for it with its symmetry kept.", "The remaining notes are on the crystal's structure and ground state.", "The crystal's relaxation began in space group P-1 with 10 atoms in the primitive cell, and ended within 0.03 Å of the higher symmetry of space group R-3.", "The crystal's carriers and moments are those of holes in its anions' p bands. A functional without exact exchange spreads such holes too far, and so can a hybrid on the same symmetric structure. A real crystal would probably trap them, on single anions or in bonds between two, and not be a magnetic metal."]}, "run_times": {"this_property": ["r²SCAN relaxation in a fixed cell, 7 runs (10 atoms, 9×9×9 k-mesh, spin-polarised): from 31 s (1 step) to 3.5 min (14 steps) on 16 vCPUs (AMD EPYC), summing to 13 min."]}}